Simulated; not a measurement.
{"property": "adsorption energy", "adsorbate": "SiMe3(OEt)", "adsorbate_name": "ethoxytrimethylsilane", "adsorbate_formula": "C5H14OSi", "surface": "bare Cu(111)", "series": ["Adsorption of trimethylsilyl compounds, Me3SiX, on bare Cu(111), changing the group X", "Adsorption of SiMe3(OEt) on the close-packed faces of bare metals, changing the metal", "Adsorption of SiMe3(OEt) on the metals, nitrides and oxides that meet in selective deposition, changing the surface"], "definition": "The energy of the slab with one adsorbate, less those of the relaxed clean slab and the free adsorbate, so that a negative one means binding. It has no zero-point, thermal or spin–orbit term.", "method": "Plane-wave PAW DFT, with a dipole correction and Gaussian smearing of 0.2 eV, extrapolated to none. r²SCAN+rVV10 relaxed the slabs at a cutoff of 570 eV with a shifted 2×2 mesh, and their energies are single points with a shifted 3×3 mesh. rev-vdW-DF2 and vdW-DF2 each relaxed the lowest structure and its references again, with no search of its own (so a looser form may be lower in it) and with the slab scaled to its own lattice, at 510 eV (570 for vdW-DF2). The free adsorbate is in a box, at Γ with 0.01 eV of smearing, relaxed from a conformer that the learned potential OrbMol chose. The DFT code's cutoffs are the middle of a smooth edge, and its single points have its search for lower electronic states. The slab's runs have no spin.", "slab": "The slab was cut from the bulk crystal, with 4 atomic layers. The lowest 2 are held at the bulk's places. Its pattern was then repeated in a wider cell. Its cell has 108 Cu, and one adsorbate on one side, which is 0.67 per nm².", "search": "The learned potential PET-MAD with D3 and another learned potential proposed poses from 240 starts and 48 further moves. DFT took a few steps in 10 trials, and went on to relax 3. The search was for the whole molecule, and didn't look for its reactions, whose products may lie much lower. Starts were put in contact, so a barrier may lie between the gas and a structure here.", "known_errors": "Against 16 measured energies of NH₃ and small organic molecules on Cu, Ag, Au and Pt, r²SCAN+rVV10 failed our check. It missed them by 0.22 eV on average (31% of their mean), always binding too strongly, and changes between like cases by 0.22 eV (42%). The other methods' errors in the energies were 11% in rev-vdW-DF2, 34% in vdW-DF2 and 55% in RPBE (4 cases). None of those adsorbates had Si. Against the RPA on its own structures, on Cu, Ru, Mo and TiN, r²SCAN+rVV10 bound molecules more strongly by 0.42 eV on average (44%, in 38 cases), and atoms and radicals by 0.45 eV (12%, in 17). rev-vdW-DF2 did so by 21% and 13%. In 70 random cases, two searches that were at least as thorough as this one differed by over 0.05 eV in five (by up to 1.2 eV, or about 50%), and in a sixth only one of them found a minimum with the molecule whole. So a lower structure is missed in a few per cent or more. In 25 cases, 1.3 to 2 times the area moved the energy by 0.02 eV on average (1%), and 0.19 at most. On ten metallic faces two more held layers moved CO's and O's energies by 0.06 eV on average (2%), and by 0.13 at most.", "adsorption_energy_eV": {"r²SCAN+rVV10": -0.81, "rev-vdW-DF2": -0.6, "vdW-DF2": -0.51}, "agreement": "The 3 functionals agree on the sign. They span 0.30 eV, or 37% of r²SCAN+rVV10's value.", "log10_of_the_desorption_rate_per_s": {"about": "Only an estimate, which takes the binding energy for the barrier. Its prefactor of 1e16 per second is assumed, and could be off by two or three powers of ten. Each 0.1 eV of error in the energy is about another, and r²SCAN+rVV10 mostly binds too strongly, so the true rate is probably higher, and may lie outside the range. A reaction may come first.", "150 °C": {"r²SCAN+rVV10": 6, "range_over_the_functionals": [6, 10]}, "300 °C": {"r²SCAN+rVV10": 9, "range_over_the_functionals": [9, 12]}}, "in_r²SCAN+rVV10": {"geometry": {"about": "A bond here is a distance within 0.4 Å of the sum of two covalent radii, or 0.3 Å with H, and a partial one within about 0.7 Å.", "binding": "Its O is near enough to the surface's Cu for a long or partial bond.", "bonds_to_the_surface": {"adsorbate O (which had bonds to 1 C and 1 Si) to surface Cu": {"ang": [2.38], "bond_index_ICOBI": [0.08]}}, "height_of_its_lowest_O_over_the_outermost_Cu_ang": 2.52, "its_most_changed_bonds_free_and_adsorbed_ang": {"Si–O": [[1.654, 1.687]], "C–O": [[1.419, 1.439]]}, "angles_free_and_adsorbed_deg": {"at its bonded O": [[123.1], [117.6]]}, "largest_move_in_the_slab_but_for_H_ang": {"Cu": 0.15}, "shortest_distance_to_its_periodic_images_ang": 6.81}, "parts_of_the_energy_eV": {"straining_the_slab": 0.05, "straining_the_adsorbate": 0.09, "joining_the_two_in_those_shapes": -0.95}, "rVV10's_term_within_the_whole_eV": -0.55, "bader_charges_e": {"net_on_the_adsorbate's_atoms": -0.04, "at_its_closest_bonds_before_and_after": {"adsorbate O (which had bonds to 1 C and 1 Si)": [-1.42, -1.39], "surface Cu": [-0.03, 0.13]}}, "dipole_of_the_free_adsorbate_debye": 0.93, "work_function_clean_and_covered_eV": [4.94, 4.13], "d_band_centre_of_the_clean_site_from_the_fermi_level_eV": {"Cu": -2.6}, "other_relaxed_structures": [{"binding": "Its O is bonded to 1 Cu of the surface.", "closest_bonds": ["adsorbate O (which had bonds to 1 C and 1 Si) to surface Cu, 2.35 Å"], "energy_from_the_same_zero_eV": -0.8}], "structure": {"about": "In Å, from the slab's nearest atom, with z along the outward normal.", "cell_ang": [[13.081, 0.0, 0.0], [-6.541, 11.329, 0.0], [0.0, 0.0, 30.0]], "adsorbate": ["Si -3.28 1.20 3.65", "C -2.64 1.61 5.36", "H -3.47 1.55 6.07", "H -1.87 0.92 5.72", "H -2.24 2.62 5.41", "C -4.05 -0.49 3.63", "H -3.32 -1.28 3.84", "H -4.49 -0.71 2.65", "H -4.85 -0.57 4.37", "C -4.48 2.52 3.15", "H -3.98 3.47 2.95", "H -5.05 2.24 2.26", "H -5.21 2.69 3.95", "C 0.24 1.75 3.36", "C -0.74 0.67 2.98", "O -2.00 1.22 2.55", "H 0.36 2.46 2.53", "H -0.10 2.31 4.23", "H 1.22 1.32 3.58", "H -0.35 0.07 2.14", "H -0.90 -0.04 3.80"], "nearest_atoms_of_the_slab": ["Cu 0.00 0.00 0.00", "Cu -4.39 2.54 0.02", "Cu -2.20 1.28 0.18", "Cu 0.00 2.55 0.01", "Cu -4.39 0.01 0.02", "Cu -6.57 1.27 0.02", "Cu -6.57 3.80 0.02", "Cu -2.20 -1.26 0.02", "Cu -4.38 -2.51 0.03", "Cu 2.17 1.28 0.02", "Cu -0.02 -2.51 0.03", "Cu -4.38 5.06 0.02", "Cu 2.17 3.80 0.03", "Cu -6.56 -1.25 0.03", "Cu -2.19 3.81 0.03", "Cu 2.17 -1.25 0.03", "Cu -0.01 5.06 0.03"]}}, "as_the_other_functionals_relaxed_it": {"rev-vdW-DF2": {"lattice_longer_by_percent": 1.3, "distance_from_its_O_to_Cu_ang": 2.59}, "vdW-DF2": {"lattice_longer_by_percent": 5.4, "binding": "No atom of it is within bonding distance of the surface, and it has no ordinary hydrogen bond.", "distance_from_its_H_to_Cu_ang": 2.56}}, "orbital_levels_from_the_vacuum_eV": {"about": "An empty level within 1.2 eV of the vacuum is left out.", "r²SCAN+rVV10": {"free_adsorbate": {"highest_filled": -6.39}}}, "runs_below": "They are those on the slab with its adsorbate, and any that ran out of memory. The references' had like inputs, and are left out with their warnings. The first steps were stopped after six on purpose, which the DFT code can call a failure.", "run_times": ["run in the DFT code that needed more memory, 2 runs: 29 to 159 s each on 8 vCPUs (AMD EPYC).", "relaxations with a learned potential, and not DFT (129 atoms): 68 s on one shared H100.", "search for poses with the learned potential PET-MAD-S 1.6.0 and D3 (129 atoms): 1,395 s on 16 vCPUs (Intel Xeon).", "r²SCAN+rVV10 first steps from several poses in the DFT code, 3 runs (129 atoms): 1,504 to 2,980 s each on 8 vCPUs (AMD EPYC).", "r²SCAN+rVV10 relaxation, 3 runs (129 atoms): 309 to 1,828 s each on 8 vCPUs (AMD EPYC).", "r²SCAN+rVV10 single point, 2 runs (129 atoms): 409 to 812 s each on 16 vCPUs (AMD EPYC).", "rev-vdW-DF2 relaxation (129 atoms): 790 s on 8 vCPUs (AMD EPYC).", "rev-vdW-DF2 single point (129 atoms): 252 s on 16 vCPUs (Intel Xeon).", "vdW-DF2 relaxation (129 atoms): 530 s on 16 vCPUs (AMD EPYC).", "vdW-DF2 single point (129 atoms): 128 s on 32 vCPUs (AMD EPYC)."]}